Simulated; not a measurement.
{"property": "adsorption energy", "adsorbate": "NEt3", "adsorbate_name": "triethylamine", "adsorbate_formula": "C6H15N", "surface": "bare monoclinic WO₃(001)", "series": ["Adsorption of NEt3 on bare oxides, changing the oxide"], "definition": "The energy of the slab with one adsorbate, less those of the relaxed clean slab and the free adsorbate, so that a negative one means binding. It has no zero-point, thermal or spin–orbit term.", "method": "Plane-wave PAW DFT in our DFT code, with a dipole correction and Gaussian smearing of 0.01 eV, extrapolated to none. r²SCAN+rVV10 relaxed the slabs at a cutoff of 570 eV with a shifted 2×2 mesh. rev-vdW-DF2, RPBE-D3, HSE06-D3 and ωB97M-V are self-consistent single points on those structures, at 510 eV (570 for ωB97M-V). D3 is the dftd3 library's, with zero damping for RPBE and Becke–Johnson damping for HSE06. VASP 6.6.1 repeated the main single points at 600 eV, from two starts of the spins and with a free moment. The free adsorbate is in a box, at Γ, relaxed from a conformer that the learned potential OrbMol chose. Our DFT code's cutoffs are the middle of a smooth edge, and its single points have its search for lower electronic states. The slab's runs have no spin, and that with the adsorbate was tested for a magnetic state.", "slab": "The slab was cut from the bulk crystal, with 4 layers of octahedra, of which the lowest 2 are held. Half of the outer W keep their upright O. Its back is bare and relaxed. Its cell has 96 O and 32 W, and one adsorbate on one side, which is 0.92 per nm².", "search": "The learned potential PET-MAD with D3 and another learned potential proposed poses from 240 starts and 48 further moves. DFT took a few steps in 10 trials, and went on to relax 4. The search was for the whole molecule, and didn't look for its reactions, whose products may lie much lower. Starts were put in contact, so a barrier may lie between the gas and a structure here.", "known_errors": "Against 25 measured energies of small molecules on bare MgO, TiO₂ and ZnO, r²SCAN+rVV10 passed our check. It missed them by 0.12 eV on average (20% of their mean), always binding too strongly, and changes between like cases by 0.08 eV (23%). The other methods' errors in the energies were 9% in rev-vdW-DF2, 17% in RPBE-D3, 24% in HSE06-D3 and 19% in ωB97M-V. In 76 adsorptions of molecules on silicon and, less often, its oxide and nitride, mostly weak ones, the mean differences from our values corrected to CCSD(T) were 8% (0.05 eV) for r²SCAN+rVV10, 10% for rev-vdW-DF2, 12% for ωB97M-V, 15% for RPBE-D3 and 17% for HSE06-D3. In 70 random cases, two searches that were at least as thorough as this one differed by over 0.05 eV in five (by up to 1.2 eV, or about 50%), and in a sixth only one of them found a minimum with the molecule whole. So a lower structure is missed in a few per cent or more. In 25 cases, 1.3 to 2 times the area moved the energy by 0.02 eV on average (1%), and 0.19 at most. In 27 cases on nine crystalline faces, a slab half as thick again moved it by 0.01 eV on average (1%) and 0.08 at most, but on rutile TiO₂(110) the thickness moved it by up to 0.3 eV (12%).", "notes": ["The crystal's relaxed lattice is up to 2.5% from the measured one (Acta Cryst. B 25, 1420), and the slab's W planes lie 3 to 4% further apart than in that relaxed crystal."], "adsorption_energy_eV": {"r²SCAN+rVV10": -0.87, "rev-vdW-DF2": -0.56, "RPBE-D3": -0.89, "HSE06-D3": -0.96, "ωB97M-V": -0.92, "r²SCAN+rVV10 in VASP": -0.88}, "agreement": "The 5 functionals agree on the sign. They span 0.40 eV, or 46% of r²SCAN+rVV10's value.", "log10_of_the_desorption_rate_per_s": {"about": "Only an estimate, which takes the binding energy for the barrier. Its prefactor of 1e16 per second is assumed, and could be off by two or three powers of ten. Each 0.1 eV of error in the energy is about another, and r²SCAN+rVV10 mostly binds too strongly, so the true rate is probably higher, and may lie outside the range. A reaction may come first.", "150 °C": {"r²SCAN+rVV10": 6, "range_over_the_functionals": [5, 9]}, "300 °C": {"r²SCAN+rVV10": 8, "range_over_the_functionals": [8, 11]}}, "in_r²SCAN+rVV10": {"geometry": {"about": "A bond here is a distance within 0.4 Å of the sum of two covalent radii, or 0.3 Å with H.", "binding": "Its N is bonded to 1 W of the surface.", "bonds_to_the_surface": {"adsorbate N (which had bonds to 3 C) to surface W (which had bonds to 5 O)": {"ang": [2.69], "bond_index_ICOBI": [0.23]}}, "height_of_its_lowest_N_over_the_outermost_O_ang": 0.55, "its_most_changed_bonds_free_and_adsorbed_ang": {"C–N": [[1.462, 1.505], [1.461, 1.49], [1.461, 1.488]], "C–H": [[1.106, 1.082], [1.106, 1.084], [1.107, 1.092], [1.091, 1.081]]}, "angles_free_and_adsorbed_deg": {"at its bonded N": [[111.1, 111.1, 111.1], [108.7, 110.5, 110.9]]}, "largest_move_in_the_slab_but_for_H_ang": {"O": 0.34}, "shortest_distance_to_its_periodic_images_ang": 4.73}, "parts_of_the_energy_eV": {"straining_the_slab": 0.44, "straining_the_adsorbate": 0.38, "between_its_periodic_images_without_the_slab": 0.0, "joining_the_two_in_those_shapes": -1.69}, "rVV10's_term_within_the_whole_eV": -0.61, "bader_charges_e": {"net_on_the_adsorbate's_atoms": 0.14, "at_its_closest_bonds_before_and_after": {"adsorbate N (which had bonds to 3 C)": [-1.02, -1.04], "surface W (which had bonds to 5 O)": [3.13, 3.13]}}, "dipole_of_the_free_adsorbate_debye": 0.47, "shift_of_the_vacuum_level_on_adsorption_eV": -0.76, "other_relaxed_structures": [{"binding": "No atom of it is within bonding distance of the surface, and it has no ordinary hydrogen bond.", "energy_from_the_same_zero_eV": -0.87}, {"binding": "Its N is bonded to 1 W of the surface.", "closest_bonds": ["adsorbate N (which had bonds to 3 C) to surface W (which had bonds to 5 O), 2.73 Å"], "energy_from_the_same_zero_eV": -0.82}], "structure": {"about": "In Å, from the slab's nearest atom, with z along the outward normal.", "cell_ang": [[10.416, 0.0, 0.0], [-0.042, 10.416, 0.0], [0.0, 0.0, 37.0]], "adsorbate": ["C -1.10 -3.38 2.15", "C -1.33 -2.61 0.86", "N -2.74 -2.26 0.47", "C -3.72 -3.19 1.10", "C -5.17 -2.76 1.02", "C -3.02 -0.86 0.87", "C -2.80 -0.52 2.34", "H -1.47 -2.86 3.03", "H -0.02 -3.49 2.27", "H -1.52 -4.38 2.13", "H -0.79 -1.67 0.91", "H -0.89 -3.17 0.05", "H -3.47 -3.31 2.16", "H -3.58 -4.17 0.64", "H -5.38 -1.90 1.66", "H -5.79 -3.59 1.36", "H -5.47 -2.51 0.00", "H -4.05 -0.64 0.61", "H -2.40 -0.21 0.25", "H -3.12 0.51 2.51", "H -1.75 -0.59 2.63", "H -3.39 -1.15 3.00"], "nearest_atoms_of_the_slab": ["O 0.00 0.00 0.00", "O -5.91 0.23 -0.12", "O -0.44 -5.38 -0.08", "O -1.69 -3.93 -2.04", "O -4.24 -3.69 -1.75", "O -4.07 -1.03 -1.82", "O -5.44 -5.59 -0.14", "O 0.94 -3.60 -1.77", "O -1.69 1.29 -1.80", "W -2.88 -2.40 -2.22", "W -0.28 -5.11 -1.74", "O -1.40 -1.30 -2.03", "O -6.64 -1.39 -2.22", "O -6.89 -3.98 -1.86", "W -5.57 0.19 -1.78", "W -0.10 0.11 -1.69", "W -5.34 -5.19 -1.78", "O -4.29 1.61 -1.85", "W -8.02 -2.63 -2.44", "O -3.87 -6.30 -2.26", "O 1.25 -1.08 -2.18"]}}, "orbital_levels_from_the_vacuum_eV": {"about": "A thin slab's edges differ from a thick crystal's, and may be those of either face. An empty level within 1.2 eV of the vacuum is left out.", "r²SCAN+rVV10": {"clean_slab_over_the_whole_zone": {"highest_filled": -8.24, "lowest_empty": -6.9}, "free_adsorbate": {"highest_filled": -5.05}, "clean_slab_on_the_mesh": {"highest_filled": -8.37, "lowest_empty": -6.31}, "with_the_adsorbate_on_the_mesh": {"highest_filled": -6.39, "lowest_empty": -5.55, "shares_of_those_on_the_adsorbate": [0.88, 0.0]}}, "HSE06": {"clean_slab_over_the_whole_zone": {"highest_filled": -8.99, "lowest_empty": -6.78}, "free_adsorbate": {"highest_filled": -5.77}, "clean_slab_on_the_mesh": {"highest_filled": -9.12, "lowest_empty": -6.17}, "with_the_adsorbate_on_the_mesh": {"highest_filled": -7.06, "lowest_empty": -5.43, "shares_of_those_on_the_adsorbate": [0.88, 0.0]}}}, "runs_below": "They are those on the slab with its adsorbate, and any that ran out of memory. The references' had like inputs, and are left out with their warnings. The first steps were stopped after six on purpose, which our DFT code can call a failure.", "run_times": ["relaxations with a learned potential, and not DFT (150 atoms): 59 s on one shared H100.", "search for poses with the learned potential PET-MAD-S 1.6.0 and D3 (150 atoms): 1,425 s on 16 vCPUs (Intel Xeon).", "r²SCAN+rVV10 first steps from several poses in our DFT code, 3 runs (150 atoms): 965 to 3,631 s each on 8 vCPUs (AMD EPYC, Intel Xeon).", "r²SCAN+rVV10 relaxation in our DFT code, 4 runs (150 atoms): 195 to 1,332 s each on 8 vCPUs (AMD EPYC, Intel Xeon).", "r²SCAN+rVV10 single point in our DFT code, 4 runs (150 atoms): 907 to 1,869 s each on 16 vCPUs (AMD EPYC, Intel Xeon).", "r²SCAN+rVV10 relaxation in our DFT code (150 atoms): 1,612 s on 16 vCPUs (Intel Xeon).", "rev-vdW-DF2 and RPBE single points in our DFT code (150 atoms): 142 s on 8 vCPUs (AMD EPYC).", "HSE06 single point in our DFT code (150 atoms): 1,035 s on 16 vCPUs (AMD EPYC).", "run in our DFT code that needed more memory: 2,039 s on 16 vCPUs (AMD EPYC).", "ωB97M-V single point in our DFT code (150 atoms): 2,484 s on 32 vCPUs (AMD EPYC)."]}